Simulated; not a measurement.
{"material": "MoPt₂Si₃ on AlGaSb₂(001)", "family": "metallic compounds on III–V and II–VI semiconductors", "design": {"semiconductor": "AlGaSb2", "face": "(001)", "contact": "MoPt2Si3"}, "name": "MoPt₂Si₃ on AlGaSb₂(001)", "semiconductor": "AlGaSb2", "semiconductor_face": "(001)", "contact": "MoPt2Si3", "contact_structure": "relaxed from COD 1563776", "contact_space_group": "Pmc2_1", "spin": "none, so any magnetic order is left out", "terminating_element": null, "segregated_element": null, "method": "Periodic cells of alternating semiconductor and contact, each with two interfaces and its own orientation of the contact, which takes the strain. The learned potential PET-MAD chose each cell's endings and arrangement. Our DFT code then relaxed all but the semiconductor's middle in r²SCAN (PAW, 480 eV). A barrier joins r²SCAN's Fermi level to the bulk's HSE06 band edges through the electrostatic potential in that middle, with spin–orbit coupling in the valence edge. It and the interface energy are means of the cell's two interfaces. The interface energy is against the bulk semiconductor and the strained contact, whose strain energy is the learned potential's, at the chemical potentials given, which are in the middle of any range that is left free, and against the pure element for any added atoms. That with no reservoir has each cell at the potentials that favour it least, of those that the two crystals allow with the difference between the two mixed elements held as given. A relaxation has settled once its forces are under 0.12 eV/Å and the next step promises under 0.03 eV, or once they are under 0.35 eV/Å and two steps have gained under 0.03 eV.", "check_against_measurements": {"summary": "This method failed its comparison with measurements on such contacts. Against 47 published barriers of cleanly laid contacts on III–V crystals, nearly all pure metals and two on an antimony-covered face, it was 0.30 eV off (root mean square), and 0.19 eV too low on average. The difference between two contacts on one crystal was 0.22 eV off, which is worse than the 0.17 eV of predicting none, though the difference between two semiconductors under one metal did beat that. These compounds, the ordered alloys and interface energies are unchecked. So these values are this method's, and aren't known to be a real contact's.", "properties": {}}, "notes": ["every interface is clean and at 0 K; the search lets the outer 3 to 4 Å of each crystal mix, which for a reactive metal can take up most or all of the contact, as that may be only 11 Å thick", "the search is short and can miss the lowest arrangement, and the barriers have no image lowering or band bending", "the k-mesh is shifted to leave out the zone's centre, so states at a band's very edge aren't sampled; a negative barrier means that the Fermi level lies in the band, and its size is rough", "VASP supplied the band edges' small steps from the k-mesh to the true extrema, and the spin–orbit shift", "the two mixed elements' chemical potentials differ as the energies of formation of AlSb and GaSb do, or as nearly as the contact allows", "AlGaSb₂ is an ordered crystal, which stands for the alloy with equal parts", "a parent compound's calculated gap is 0.2 to 0.4 eV too narrow, so this crystal's is probably narrower than the real alloy's"], "caution": "Some of these results are doubtful; see the notes after them.", "electron_barrier_eV": 0.43, "hole_barrier_eV": 0.42, "hse06_band_gap_eV": 0.85, "interface_energy_J_per_m2": 0.51, "interface_energy_with_no_reservoir_J_per_m2": 2.16, "values_are": "means over the cells", "cells_without_a_result": 0, "barrier_standard_error_eV": 0.08, "barrier_standard_error_is": "from the 0.14 eV by which such a contact's cells usually scatter", "chemical_potentials_against_the_elements_eV": {"Al": -0.3, "Ga": -0.23, "Sb": -0.23, "Mo": -1.29, "Pt": -0.65, "Si": -0.43}, "cells": [{"contact_face": "(010)", "contact_strains_percent": [4.9, -5.6], "area_angstrom2": 95.0, "formula": "Al25Ga20Mo10Pt43Sb40Si49", "electron_barrier_eV": 0.41, "hole_barrier_eV": 0.43, "interface_energy_J_per_m2": 0.39, "k_mesh": [4, 2, 1], "largest_force_eV_per_angstrom": 0.046, "relaxation_settled": true, "thickest_mixed_layer_angstrom": 1.4, "contact_atoms": 102, "contact_atoms_over_3.6_angstrom_from_the_semiconductors": 64, "structure_from_the_learned_potential": {"lattice_angstrom": [[4.358, 4.358, 0.0], [-13.075, 8.716, 0.0], [1.473, -0.437, 41.509]], "species": ["Pt", "Pt", "Pt", "Pt", "Pt", "Pt", "Pt", "Pt", "Pt", "Pt", "Si", "Si", "Si", "Si", "Si", "Si", "Si", "Si", "Si", "Pt", "Pt", "Pt", "Pt", "Pt", "Al", "Al", "Pt", "Al", "Al", "Al", "Sb", "Sb", "Sb", "Sb", "Sb", "Ga", "Ga", "Ga", "Ga", "Ga", "Sb", "Sb", "Sb", "Sb", "Sb", "Al", "Al", "Al", "Al", "Al", "Sb", "Sb", "Sb", "Sb", "Sb", "Ga", "Ga", "Ga", "Ga", "Ga", "Sb", "Sb", "Sb", "Sb", "Sb", "Al", "Al", "Al", "Al", "Al", "Sb", "Sb", "Sb", "Sb", "Sb", "Ga", "Ga", "Ga", "Ga", "Ga", "Sb", "Sb", "Sb", "Sb", "Sb", "Al", "Al", "Al", "Al", "Al", "Sb", "Sb", "Sb", "Sb", "Sb", "Ga", "Ga", "Ga", "Ga", "Ga", "Sb", "Sb", "Sb", "Sb", "Sb", "Al", "Al", "Al", "Al", "Pt", "Al", "Pt", "Pt", "Pt", "Pt", "Pt", "Pt", "Si", "Si", "Si", "Si", "Si", "Si", "Si", "Si", "Si", "Si", "Pt", "Pt", "Pt", "Pt", "Pt", "Pt", "Pt", "Pt", "Pt", "Pt", "Si", "Si", "Si", "Si", "Si", "Si", "Si", "Si", "Si", "Si", "Pt", "Pt", "Pt", "Pt", "Pt", "Mo", "Mo", "Mo", "Mo", "Mo", "Si", "Si", "Si", "Si", "Si", "Si", "Si", "Si", "Si", "Si", "Mo", "Mo", "Mo", "Mo", "Mo", "Pt", "Pt", "Pt", "Pt", "Pt", "Si", "Si", "Si", "Si", "Si", "Si", "Si", "Si", "Si", "Si"], "cartesian_positions_angstrom": [[-8.068, 6.988, -14.91], [-1.207, 5.227, -14.809], [-4.578, 6.08, -14.774], [-11.498, 7.862, -14.737], [2.358, 4.375, -14.709], [-7.655, 9.612, -14.351], [-11.123, 10.463, -14.266], [-4.268, 8.744, -14.258], [-1.694, 2.631, -14.156], [-5.141, 3.478, -14.129], [-6.53, 5.588, -13.584], [-5.586, 10.905, -13.424], [0.431, 3.724, -13.35], [-3.152, 4.974, -13.21], [-8.975, 12.347, -13.15], [-0.635, 5.741, -12.552], [-8.196, 8.016, -12.492], [2.093, 5.309, -12.22], [-10.984, 8.77, -12.236], [0.137, 1.615, -12.112], [-6.143, 9.058, -12.009], [-9.107, 10.262, -11.98], [-3.587, 3.066, -11.754], [-7.818, 5.516, -11.65], [-1.918, 8.002, -11.661], [2.119, 2.961, -11.076], [-2.366, 5.648, -10.973], [-1.339, 3.363, -10.915], [-6.651, 11.074, -10.748], [-6.291, 7.065, -10.606], [-0.254, 6.58, -9.369], [-8.836, 10.893, -9.265], [-8.778, 6.483, -9.21], [0.263, 2.215, -9.2], [-4.199, 6.449, -9.178], [-8.705, 8.723, -7.709], [-4.422, 4.32, -7.682], [-4.327, 8.669, -7.684], [-0.011, -0.002, -7.701], [0.032, 4.443, -7.72], [-10.896, 8.716, -6.152], [-6.537, 4.358, -6.152], [-6.537, 8.716, -6.152], [2.179, 4.358, -6.152], [-2.179, 4.358, -6.152], [-6.537, 10.896, -4.608], [-2.179, 6.537, -4.608], [-6.537, 6.537, -4.608], [-10.896, 10.896, -4.608], [-2.179, 2.179, -4.608], [-8.716, 6.537, -3.064], [0.0, 6.537, -3.064], [-4.358, 6.537, -3.064], [-8.716, 10.896, -3.064], [0.0, 2.179, -3.064], [-8.716, 8.716, -1.532], [-4.358, 4.358, -1.532], [-4.358, 8.716, -1.532], [0.0, 0.0, -1.532], [0.0, 4.358, -1.532], [-10.896, 8.716, 0.0], [-6.537, 4.358, 0.0], [-6.537, 8.716, 0.0], [2.179, 4.358, 0.0], [-2.179, 4.358, 0.0], [-6.537, 10.896, 1.544], [-2.179, 6.537, 1.544], [-6.537, 6.537, 1.544], [-10.896, 10.896, 1.544], [-2.179, 2.179, 1.544], [-8.716, 6.537, 3.088], [0.0, 6.537, 3.088], [-4.358, 6.537, 3.088], [-8.716, 10.896, 3.088], [0.0, 2.179, 3.088], [-8.716, 8.716, 4.62], [-4.358, 4.358, 4.62], [-4.358, 8.716, 4.62], [0.0, 0.0, 4.62], [0.0, 4.358, 4.62], [-10.896, 8.716, 6.152], [-6.537, 4.358, 6.152], [-6.537, 8.716, 6.152], [2.179, 4.358, 6.152], [-2.179, 4.358, 6.152], [-6.612, 10.905, 7.718], [-2.101, 6.536, 7.659], [-6.509, 6.546, 7.646], [-10.96, 10.882, 7.73], [-2.098, 2.172, 7.679], [-4.297, 6.54, 9.134], [-8.7, 6.631, 9.153], [0.088, 6.464, 9.202], [-8.813, 10.889, 9.327], [-0.04, 2.17, 9.37], [-4.402, 8.771, 10.55], [-4.326, 4.329, 10.599], [-0.014, 4.426, 10.929], [-8.762, 8.661, 10.938], [4.085, 4.321, 11.005], [-6.491, 4.569, 12.017], [-6.371, 9.04, 12.292], [-11.122, 7.65, 12.319], [-2.271, 4.461, 12.348], [1.919, 3.271, 12.484], [-0.043, 1.108, 13.523], [-3.126, 6.833, 13.674], [0.615, 5.694, 13.763], [-6.208, 6.386, 13.979], [-1.786, 2.736, 14.402], [-9.636, 8.722, 14.39], [-4.924, 8.422, 14.516], [-5.466, 3.843, 14.518], [-7.645, 12.336, 14.905], [2.376, 4.289, 14.946], [-1.513, 5.411, 14.997], [-8.368, 6.808, 15.258], [-9.552, 10.942, 15.538], [-6.339, 10.234, 15.601], [0.336, 3.113, 15.616], [-3.44, 4.083, 15.71], [-2.858, 9.144, 15.791], [-11.629, 9.709, 16.484], [-8.002, 8.71, 16.605], [-1.957, 1.757, 16.616], [-1.116, 7.001, 16.656], [-4.674, 7.547, 16.722], [0.39, 4.806, 17.363], [-10.236, 7.428, 17.418], [-3.157, 5.683, 17.477], [3.841, 3.947, 17.427], [-6.732, 6.536, 17.567], [-9.646, 10.024, 17.935], [-3.524, 3.046, 18.02], [-2.672, 8.263, 18.05], [-0.068, 2.21, 18.046], [-6.123, 9.122, 18.096], [1.923, 3.558, 18.896], [-7.724, 11.414, 18.902], [-1.526, 4.399, 18.893], [-5.083, 5.307, 18.922], [-8.674, 6.208, 18.942], [-0.358, 0.502, 19.776], [-9.993, 8.372, 19.757], [0.518, 5.73, 19.786], [-2.97, 6.584, 19.823], [-6.479, 7.466, 19.833], [1.65, 1.754, 20.407], [-7.983, 9.609, 20.398], [-1.831, 2.616, 20.422], [-0.955, 7.842, 20.421], [-4.447, 8.709, 20.428], [2.102, 4.37, 21.394], [-7.506, 12.222, 21.401], [-1.368, 5.227, 21.397], [-4.873, 6.108, 21.406], [-8.399, 7.003, 21.396], [-9.536, 10.901, 21.782], [-6.056, 10.019, 21.747], [0.076, 3.037, 21.786], [-3.409, 3.909, 21.781], [-6.9, 4.786, 21.774], [-0.375, 0.418, 23.004], [-9.974, 8.294, 22.978], [0.501, 5.646, 22.989], [-2.972, 6.525, 22.973], [-6.475, 7.411, 22.973], [-1.83, 2.614, 23.354], [1.65, 1.757, 23.381], [-0.943, 7.844, 23.358], [-4.442, 8.739, 23.326], [-7.938, 9.623, 23.327], [2.069, 4.354, 24.358], [-7.499, 12.22, 24.385], [-1.419, 5.227, 24.337], [-4.877, 6.094, 24.317], [-8.399, 7.0, 24.313], [-9.511, 10.982, 24.986], [-6.039, 10.131, 24.931], [0.034, 3.089, 24.989], [-3.414, 3.955, 24.994], [-6.901, 4.832, 24.934], [-2.076, 1.795, 25.851], [-11.641, 9.684, 25.886], [-1.186, 7.025, 25.888], [-4.638, 7.925, 25.784], [-8.11, 8.829, 25.792]]}, "structure_relaxed_in_r2scan": {"lattice_angstrom": [[4.358, 4.358, 0.0], [-13.075, 8.716, 0.0], [1.431, -0.508, 41.417]], "species": ["Pt", "Pt", "Pt", "Pt", "Pt", "Pt", "Pt", "Pt", "Pt", "Pt", "Si", "Si", "Si", "Si", "Si", "Si", "Si", "Si", "Si", "Pt", "Pt", "Pt", "Pt", "Pt", "Al", "Al", "Pt", "Al", "Al", "Al", "Sb", "Sb", "Sb", "Sb", "Sb", "Ga", "Ga", "Ga", "Ga", "Ga", "Sb", "Sb", "Sb", "Sb", "Sb", "Al", "Al", "Al", "Al", "Al", "Sb", "Sb", "Sb", "Sb", "Sb", "Ga", "Ga", "Ga", "Ga", "Ga", "Sb", "Sb", "Sb", "Sb", "Sb", "Al", "Al", "Al", "Al", "Al", "Sb", "Sb", "Sb", "Sb", "Sb", "Ga", "Ga", "Ga", "Ga", "Ga", "Sb", "Sb", "Sb", "Sb", "Sb", "Al", "Al", "Al", "Al", "Al", "Sb", "Sb", "Sb", "Sb", "Sb", "Ga", "Ga", "Ga", "Ga", "Ga", "Sb", "Sb", "Sb", "Sb", "Sb", "Al", "Al", "Al", "Al", "Pt", "Al", "Pt", "Pt", "Pt", "Pt", "Pt", "Pt", "Si", "Si", "Si", "Si", "Si", "Si", "Si", "Si", "Si", "Si", "Pt", "Pt", "Pt", "Pt", "Pt", "Pt", "Pt", "Pt", "Pt", "Pt", "Si", "Si", "Si", "Si", "Si", "Si", "Si", "Si", "Si", "Si", "Pt", "Pt", "Pt", "Pt", "Pt", "Mo", "Mo", "Mo", "Mo", "Mo", "Si", "Si", "Si", "Si", "Si", "Si", "Si", "Si", "Si", "Si", "Mo", "Mo", "Mo", "Mo", "Mo", "Pt", "Pt", "Pt", "Pt", "Pt", "Si", "Si", "Si", "Si", "Si", "Si", "Si", "Si", "Si", "Si"], "cartesian_positions_angstrom": [[-7.961, 7.015, -14.849], [-1.13, 5.291, -14.786], [-4.481, 6.145, -14.654], [-11.455, 7.94, -14.643], [2.433, 4.438, -14.653], [-7.68, 9.692, -14.307], [-11.159, 10.553, -14.194], [-4.287, 8.829, -14.2], [-1.624, 2.7, -14.109], [-5.14, 3.556, -14.066], [-6.434, 5.686, -13.411], [-5.54, 10.929, -13.398], [0.464, 3.865, -13.26], [-3.048, 4.924, -13.19], [-8.93, 12.449, -13.055], [-0.608, 5.936, -12.515], [-8.281, 8.091, -12.49], [2.162, 5.401, -12.169], [-11.011, 8.878, -12.168], [0.166, 1.815, -11.964], [-6.219, 9.087, -11.996], [-9.114, 10.337, -11.926], [-3.419, 3.094, -11.69], [-7.976, 5.554, -11.655], [-2.869, 7.668, -12.348], [2.184, 3.082, -11.031], [-2.332, 5.718, -10.959], [-1.324, 3.482, -10.604], [-6.573, 11.128, -10.726], [-6.391, 7.076, -10.604], [-0.263, 6.616, -9.407], [-8.756, 10.863, -9.243], [-8.745, 6.491, -9.141], [0.404, 2.177, -9.12], [-4.254, 6.432, -9.232], [-8.708, 8.718, -7.673], [-4.415, 4.34, -7.687], [-4.331, 8.613, -7.694], [-0.018, -0.046, -7.682], [0.035, 4.514, -7.747], [-10.896, 8.716, -6.152], [-6.537, 4.358, -6.152], [-6.537, 8.716, -6.152], [2.179, 4.358, -6.152], [-2.179, 4.358, -6.152], [-6.537, 10.896, -4.608], [-2.179, 6.537, -4.608], [-6.537, 6.537, -4.608], [-10.896, 10.896, -4.608], [-2.179, 2.179, -4.608], [-8.716, 6.537, -3.064], [0.0, 6.537, -3.064], [-4.358, 6.537, -3.064], [-8.716, 10.896, -3.064], [0.0, 2.179, -3.064], [-8.716, 8.716, -1.532], [-4.358, 4.358, -1.532], [-4.358, 8.716, -1.532], [0.0, 0.0, -1.532], [0.0, 4.358, -1.532], [-10.896, 8.716, 0.0], [-6.537, 4.358, 0.0], [-6.537, 8.716, 0.0], [2.179, 4.358, 0.0], [-2.179, 4.358, 0.0], [-6.537, 10.896, 1.544], [-2.179, 6.537, 1.544], [-6.537, 6.537, 1.544], [-10.896, 10.896, 1.544], [-2.179, 2.179, 1.544], [-8.716, 6.537, 3.088], [0.0, 6.537, 3.088], [-4.358, 6.537, 3.088], [-8.716, 10.896, 3.088], [0.0, 2.179, 3.088], [-8.716, 8.716, 4.62], [-4.358, 4.358, 4.62], [-4.358, 8.716, 4.62], [0.0, 0.0, 4.62], [0.0, 4.358, 4.62], [-10.896, 8.716, 6.152], [-6.537, 4.358, 6.152], [-6.537, 8.716, 6.152], [2.179, 4.358, 6.152], [-2.179, 4.358, 6.152], [-6.605, 10.901, 7.735], [-2.114, 6.532, 7.672], [-6.5, 6.548, 7.662], [-10.953, 10.885, 7.742], [-2.124, 2.172, 7.69], [-4.3, 6.521, 9.161], [-8.692, 6.604, 9.179], [0.069, 6.425, 9.212], [-8.808, 10.895, 9.344], [-0.047, 2.174, 9.361], [-4.366, 8.738, 10.599], [-4.334, 4.287, 10.6], [-0.022, 4.385, 10.951], [-8.753, 8.664, 10.932], [4.05, 4.352, 11.02], [-6.469, 4.642, 12.036], [-6.374, 9.129, 12.289], [-11.111, 7.684, 12.307], [-2.314, 4.475, 12.332], [1.922, 3.193, 12.468], [-0.062, 1.157, 13.507], [-3.116, 6.776, 13.706], [0.586, 5.702, 13.77], [-6.115, 6.389, 14.032], [-1.853, 2.746, 14.376], [-9.598, 8.702, 14.391], [-4.88, 8.476, 14.503], [-5.478, 3.823, 14.525], [-7.621, 12.391, 14.919], [2.393, 4.254, 14.919], [-1.452, 5.393, 15.09], [-8.3, 6.828, 15.248], [-9.464, 10.942, 15.483], [-6.315, 10.275, 15.604], [0.261, 3.22, 15.559], [-3.448, 4.113, 15.683], [-2.835, 9.154, 15.796], [-11.665, 9.789, 16.47], [-7.945, 8.726, 16.582], [-1.983, 1.754, 16.592], [-1.138, 7.024, 16.706], [-4.696, 7.58, 16.716], [0.396, 4.804, 17.392], [-10.173, 7.438, 17.414], [-3.196, 5.682, 17.465], [3.838, 3.95, 17.389], [-6.698, 6.507, 17.547], [-9.655, 10.047, 17.879], [-3.536, 3.052, 18.02], [-2.704, 8.261, 18.069], [-0.111, 2.205, 18.028], [-6.091, 9.11, 18.099], [1.925, 3.55, 18.854], [-7.707, 11.42, 18.842], [-1.54, 4.409, 18.858], [-5.089, 5.302, 18.925], [-8.648, 6.213, 18.929], [-0.372, 0.519, 19.761], [-9.996, 8.41, 19.736], [0.513, 5.748, 19.797], [-2.994, 6.604, 19.832], [-6.488, 7.489, 19.831], [1.651, 1.748, 20.365], [-7.966, 9.61, 20.347], [-1.83, 2.613, 20.39], [-0.949, 7.828, 20.401], [-4.441, 8.705, 20.407], [2.098, 4.352, 21.376], [-7.511, 12.215, 21.373], [-1.376, 5.21, 21.38], [-4.878, 6.096, 21.41], [-8.408, 7.001, 21.377], [-9.533, 10.894, 21.739], [-6.066, 10.017, 21.715], [0.071, 3.031, 21.753], [-3.415, 3.906, 21.766], [-6.909, 4.79, 21.76], [-0.377, 0.419, 22.967], [-9.979, 8.292, 22.949], [0.507, 5.648, 22.961], [-2.974, 6.514, 22.966], [-6.49, 7.402, 22.962], [-1.829, 2.61, 23.322], [1.65, 1.744, 23.337], [-0.954, 7.839, 23.339], [-4.463, 8.725, 23.301], [-7.955, 9.61, 23.292], [2.087, 4.349, 24.33], [-7.496, 12.208, 24.348], [-1.393, 5.218, 24.31], [-4.866, 6.082, 24.3], [-8.398, 6.991, 24.3], [-9.523, 11.006, 24.947], [-6.062, 10.145, 24.898], [0.043, 3.109, 24.927], [-3.421, 4.009, 24.967], [-6.927, 4.858, 24.883], [-2.085, 1.822, 25.824], [-11.662, 9.678, 25.853], [-1.209, 7.036, 25.856], [-4.692, 7.94, 25.757], [-8.17, 8.843, 25.766]]}}, {"contact_face": "(010)", "contact_strains_percent": [4.9, -5.6], "area_angstrom2": 114.0, "formula": "Al31Ga24Mo12Pt49Sb51Si60", "electron_barrier_eV": 0.53, "hole_barrier_eV": 0.32, "interface_energy_J_per_m2": 0.6, "rough_electron_barriers_at_the_semiconductors_upper_and_lower_faces_from_the_field_in_its_middle_eV": [0.45, 0.61], "k_mesh": [4, 2, 1], "largest_force_eV_per_angstrom": 0.087, "relaxation_settled": true, "thickest_mixed_layer_angstrom": 1.9, "contact_atoms": 121, "contact_atoms_over_3.6_angstrom_from_the_semiconductors": 77, "structure_from_the_learned_potential": {"lattice_angstrom": [[8.716, 0.0, 0.0], [0.0, 13.075, 0.0], [-2.928, -2.712, 42.47]], "species": ["Pt", "Pt", "Pt", "Pt", "Pt", "Pt", "Pt", "Pt", "Pt", "Pt", "Pt", "Pt", "Si", "Si", "Si", "Si", "Si", "Si", "Si", "Si", "Si", "Si", "Al", "Si", "Pt", "Pt", "Pt", "Si", "Pt", "Pt", "Pt", "Pt", "Al", "Al", "Sb", "Al", "Sb", "Sb", "Al", "Al", "Sb", "Sb", "Sb", "Sb", "Sb", "Sb", "Ga", "Ga", "Ga", "Ga", "Ga", "Ga", "Sb", "Sb", "Sb", "Sb", "Sb", "Sb", "Al", "Al", "Al", "Al", "Al", "Al", "Sb", "Sb", "Sb", "Sb", "Sb", "Sb", "Ga", "Ga", "Ga", "Ga", "Ga", "Ga", "Sb", "Sb", "Sb", "Sb", "Sb", "Sb", "Al", "Al", "Al", "Al", "Al", "Al", "Sb", "Sb", "Sb", "Sb", "Sb", "Sb", "Ga", "Ga", "Ga", "Ga", "Ga", "Ga", "Sb", "Sb", "Sb", "Sb", "Sb", "Sb", "Al", "Al", "Al", "Al", "Al", "Al", "Sb", "Sb", "Sb", "Sb", "Sb", "Sb", "Ga", "Ga", "Ga", "Ga", "Ga", "Ga", "Sb", "Sb", "Sb", "Sb", "Sb", "Sb", "Al", "Al", "Si", "Al", "Al", "Al", "Pt", "Pt", "Al", "Pt", "Pt", "Pt", "Pt", "Si", "Si", "Si", "Si", "Si", "Al", "Si", "Si", "Si", "Si", "Si", "Si", "Pt", "Pt", "Pt", "Pt", "Pt", "Pt", "Pt", "Pt", "Pt", "Pt", "Pt", "Pt", "Si", "Si", "Si", "Si", "Si", "Si", "Si", "Si", "Si", "Si", "Si", "Si", "Pt", "Pt", "Pt", "Pt", "Pt", "Pt", "Mo", "Mo", "Mo", "Mo", "Mo", "Mo", "Si", "Si", "Si", "Si", "Si", "Si", "Si", "Si", "Si", "Si", "Si", "Si", "Mo", "Mo", "Mo", "Mo", "Mo", "Mo", "Pt", "Pt", "Pt", "Pt", "Pt", "Pt", "Si", "Si", "Si", "Si", "Si", "Si", "Si", "Si", "Si", "Si", "Si", "Si"], "cartesian_positions_angstrom": [[5.363, 11.516, -15.771], [8.403, 9.34, -15.746], [8.257, 2.802, -15.567], [2.515, 7.138, -15.633], [5.445, 4.972, -15.59], [2.653, 0.574, -15.483], [6.701, 7.343, -15.184], [3.908, 9.364, -15.096], [0.966, 11.633, -15.078], [3.723, 3.012, -15.08], [0.859, 5.09, -15.051], [6.694, 0.654, -15.037], [6.409, 9.82, -14.444], [0.497, 0.941, -14.383], [0.532, 7.593, -14.325], [6.147, 2.981, -14.267], [3.335, 5.354, -14.223], [3.42, 11.637, -14.229], [5.697, 6.096, -13.437], [8.536, 10.431, -13.301], [2.878, 1.621, -13.197], [8.609, 3.833, -13.118], [3.031, 8.063, -13.021], [5.69, 0.216, -12.831], [7.98, 6.209, -12.813], [8.112, 12.806, -12.667], [2.213, 3.833, -12.62], [5.098, 9.416, -12.567], [5.074, 2.508, -12.185], [0.768, 8.568, -12.146], [4.153, 11.572, -11.946], [3.923, 5.99, -11.922], [7.504, 2.011, -11.692], [1.411, 6.048, -11.498], [1.795, 13.048, -11.445], [6.654, 11.23, -11.186], [6.286, 4.825, -11.05], [7.04, 8.209, -11.016], [2.119, 10.274, -10.924], [2.113, 2.569, -10.51], [4.468, 2.179, -9.384], [8.698, 10.916, -9.272], [4.395, 10.909, -9.263], [3.717, 6.455, -9.254], [8.555, 2.236, -9.178], [0.724, 6.529, -8.982], [0.001, 0.005, -7.702], [8.708, 4.36, -7.638], [8.734, 8.805, -7.671], [4.34, 0.034, -7.741], [4.341, 4.298, -7.748], [4.356, 8.661, -7.774], [6.537, 13.075, -6.152], [6.537, 4.358, -6.152], [6.537, 8.716, -6.152], [2.179, 0.0, -6.152], [2.179, 4.358, -6.152], [2.179, 8.716, -6.152], [6.537, 10.896, -4.608], [6.537, 2.179, -4.608], [6.537, 6.537, -4.608], [2.179, 10.896, -4.608], [2.179, 2.179, -4.608], [2.179, 6.537, -4.608], [0.0, 10.896, -3.064], [8.716, 2.179, -3.064], [8.716, 6.537, -3.064], [4.358, 10.896, -3.064], [4.358, 2.179, -3.064], [4.358, 6.537, -3.064], [0.0, 0.0, -1.532], [8.716, 4.358, -1.532], [8.716, 8.716, -1.532], [4.358, 0.0, -1.532], [4.358, 4.358, -1.532], [4.358, 8.716, -1.532], [6.537, 13.075, 0.0], [6.537, 4.358, 0.0], [6.537, 8.716, 0.0], [2.179, 0.0, 0.0], [2.179, 4.358, 0.0], [2.179, 8.716, 0.0], [6.537, 10.896, 1.544], [6.537, 2.179, 1.544], [6.537, 6.537, 1.544], [2.179, 10.896, 1.544], [2.179, 2.179, 1.544], [2.179, 6.537, 1.544], [0.0, 10.896, 3.088], [8.716, 2.179, 3.088], [8.716, 6.537, 3.088], [4.358, 10.896, 3.088], [4.358, 2.179, 3.088], [4.358, 6.537, 3.088], [0.0, 0.0, 4.62], [8.716, 4.358, 4.62], [8.716, 8.716, 4.62], [4.358, 0.0, 4.62], [4.358, 4.358, 4.62], [4.358, 8.716, 4.62], [6.537, 13.075, 6.152], [6.537, 4.358, 6.152], [6.537, 8.716, 6.152], [2.179, 0.0, 6.152], [2.179, 4.358, 6.152], [2.179, 8.716, 6.152], [6.606, 10.897, 7.672], [6.568, 2.179, 7.721], [6.51, 6.534, 7.666], [2.169, 10.897, 7.648], [2.221, 2.184, 7.748], [2.03, 6.53, 7.682], [4.27, 6.551, 9.088], [4.38, 10.912, 9.1], [0.053, 10.831, 9.25], [8.593, 6.509, 9.322], [8.737, 2.138, 9.322], [4.431, 2.252, 9.338], [4.212, 8.718, 10.569], [4.58, 13.012, 10.698], [0.28, 12.983, 10.821], [-0.108, 8.697, 10.894], [4.316, 4.559, 10.81], [8.544, 4.307, 10.881], [6.239, 8.945, 12.2], [2.167, 8.582, 12.243], [2.058, 4.429, 12.333], [6.767, 12.506, 12.327], [2.534, 13.034, 12.346], [6.376, 4.502, 12.518], [2.919, 10.616, 13.796], [2.907, 2.311, 13.797], [6.922, 1.414, 14.042], [2.579, 6.523, 14.075], [5.396, 7.33, 14.303], [0.497, 12.434, 14.33], [5.273, 9.85, 14.591], [5.239, 3.105, 14.558], [0.545, 4.434, 14.74], [6.892, 5.458, 15.05], [0.55, 1.824, 15.064], [6.748, 12.289, 15.123], [0.923, 10.168, 15.233], [4.324, 5.217, 15.537], [4.408, 11.796, 15.787], [1.194, 7.788, 15.725], [7.356, 9.692, 15.748], [7.304, 3.099, 15.874], [2.647, 0.598, 15.949], [4.679, 8.954, 16.691], [4.617, 2.439, 16.721], [2.01, 4.848, 16.698], [7.812, 7.01, 16.568], [7.834, 0.548, 16.781], [2.015, 11.332, 16.881], [5.295, 6.648, 17.356], [5.252, 0.182, 17.578], [2.227, 2.478, 17.554], [2.368, 8.924, 17.563], [8.114, 4.609, 17.594], [8.103, 11.132, 17.586], [3.978, 4.416, 18.118], [4.067, 10.9, 18.142], [6.834, 8.768, 18.022], [1.079, 6.625, 18.066], [6.78, 2.308, 18.14], [1.087, 0.078, 18.168], [6.279, 11.48, 19.055], [6.22, 4.937, 19.009], [3.352, 0.593, 19.03], [0.429, 9.319, 18.989], [3.401, 7.063, 18.893], [0.386, 2.802, 19.028], [8.764, 11.796, 19.926], [8.758, 5.297, 19.887], [5.849, 0.888, 19.932], [2.945, 9.601, 19.91], [5.851, 7.425, 19.825], [2.926, 3.088, 19.89], [5.343, 9.889, 20.525], [5.328, 3.352, 20.52], [2.446, 12.072, 20.542], [8.224, 7.747, 20.482], [2.422, 5.555, 20.465], [8.237, 1.185, 20.52], [6.783, 12.098, 21.529], [6.772, 5.573, 21.479], [3.865, 1.208, 21.515], [0.97, 9.926, 21.513], [3.891, 7.722, 21.448], [0.959, 3.401, 21.502], [7.27, 9.542, 21.87], [7.263, 3.003, 21.862], [4.366, 11.712, 21.887], [1.456, 7.366, 21.816], [4.356, 5.174, 21.825], [1.446, 0.821, 21.879], [8.715, 11.727, 23.105], [8.721, 5.185, 23.051], [5.79, 0.812, 23.111], [2.91, 9.532, 23.076], [5.841, 7.367, 23.034], [2.903, 3.0, 23.074], [8.208, 1.213, 23.453], [8.253, 7.75, 23.43], [5.327, 3.386, 23.424], [2.423, 12.106, 23.472], [5.339, 9.929, 23.434], [2.424, 5.561, 23.385], [6.776, 12.082, 24.473], [6.815, 5.545, 24.408], [3.854, 1.206, 24.454], [0.961, 9.929, 24.434], [3.907, 7.713, 24.366], [0.966, 3.363, 24.418], [7.322, 9.644, 25.068], [7.291, 3.096, 25.044], [4.392, 11.776, 25.08], [1.513, 7.422, 24.987], [4.41, 5.272, 24.968], [1.47, 0.899, 25.058], [7.628, 0.63, 25.946], [7.782, 7.099, 25.956], [4.799, 2.777, 25.928], [1.908, 11.468, 25.995], [4.805, 9.257, 25.928], [1.9, 4.941, 25.869]]}, "structure_relaxed_in_r2scan": {"lattice_angstrom": [[8.716, 0.0, 0.0], [0.0, 13.075, 0.0], [-2.881, -2.652, 42.452]], "species": ["Pt", "Pt", "Pt", "Pt", "Pt", "Pt", "Pt", "Pt", "Pt", "Pt", "Pt", "Pt", "Si", "Si", "Si", "Si", "Si", "Si", "Si", "Si", "Si", "Si", "Al", "Si", "Pt", "Pt", "Pt", "Si", "Pt", "Pt", "Pt", "Pt", "Al", "Al", "Sb", "Al", "Sb", "Sb", "Al", "Al", "Sb", "Sb", "Sb", "Sb", "Sb", "Sb", "Ga", "Ga", "Ga", "Ga", "Ga", "Ga", "Sb", "Sb", "Sb", "Sb", "Sb", "Sb", "Al", "Al", "Al", "Al", "Al", "Al", "Sb", "Sb", "Sb", "Sb", "Sb", "Sb", "Ga", "Ga", "Ga", "Ga", "Ga", "Ga", "Sb", "Sb", "Sb", "Sb", "Sb", "Sb", "Al", "Al", "Al", "Al", "Al", "Al", "Sb", "Sb", "Sb", "Sb", "Sb", "Sb", "Ga", "Ga", "Ga", "Ga", "Ga", "Ga", "Sb", "Sb", "Sb", "Sb", "Sb", "Sb", "Al", "Al", "Al", "Al", "Al", "Al", "Sb", "Sb", "Sb", "Sb", "Sb", "Sb", "Ga", "Ga", "Ga", "Ga", "Ga", "Ga", "Sb", "Sb", "Sb", "Sb", "Sb", "Sb", "Al", "Al", "Si", "Al", "Al", "Al", "Pt", "Pt", "Al", "Pt", "Pt", "Pt", "Pt", "Si", "Si", "Si", "Si", "Si", "Al", "Si", "Si", "Si", "Si", "Si", "Si", "Pt", "Pt", "Pt", "Pt", "Pt", "Pt", "Pt", "Pt", "Pt", "Pt", "Pt", "Pt", "Si", "Si", "Si", "Si", "Si", "Si", "Si", "Si", "Si", "Si", "Si", "Si", "Pt", "Pt", "Pt", "Pt", "Pt", "Pt", "Mo", "Mo", "Mo", "Mo", "Mo", "Mo", "Si", "Si", "Si", "Si", "Si", "Si", "Si", "Si", "Si", "Si", "Si", "Si", "Mo", "Mo", "Mo", "Mo", "Mo", "Mo", "Pt", "Pt", "Pt", "Pt", "Pt", "Pt", "Si", "Si", "Si", "Si", "Si", "Si", "Si", "Si", "Si", "Si", "Si", "Si"], "cartesian_positions_angstrom": [[5.312, 11.44, -15.791], [8.332, 9.282, -15.725], [8.088, 2.823, -15.548], [2.437, 7.106, -15.634], [5.411, 4.872, -15.573], [2.576, 0.496, -15.638], [6.67, 7.247, -15.22], [3.776, 9.355, -15.133], [0.928, 11.554, -15.061], [3.656, 2.929, -15.056], [0.884, 4.988, -15.054], [6.638, 0.574, -15.034], [6.276, 9.675, -14.5], [0.391, 0.946, -14.394], [0.473, 7.538, -14.324], [5.995, 2.824, -14.246], [3.358, 5.36, -14.244], [3.422, 11.668, -14.254], [5.716, 6.024, -13.449], [8.467, 10.374, -13.299], [2.429, 1.606, -13.383], [8.746, 3.757, -13.069], [2.914, 8.062, -13.087], [5.734, 0.25, -12.741], [8.008, 6.113, -12.837], [8.083, 12.718, -12.675], [2.363, 3.808, -12.593], [5.007, 9.441, -12.574], [5.252, 2.539, -12.043], [0.693, 8.553, -12.111], [4.177, 11.606, -11.957], [3.916, 6.093, -11.941], [7.609, 1.959, -11.673], [1.409, 5.922, -11.527], [1.831, 13.046, -11.459], [6.628, 11.287, -11.103], [6.253, 4.923, -10.996], [6.912, 8.177, -11.072], [2.117, 10.292, -11.022], [2.164, 2.549, -10.478], [4.498, 2.176, -9.336], [8.713, 10.897, -9.283], [4.334, 10.947, -9.242], [3.686, 6.491, -9.24], [8.584, 2.26, -9.169], [0.747, 6.602, -9.019], [0.011, 0.003, -7.709], [8.713, 4.406, -7.648], [8.738, 8.827, -7.646], [4.345, 0.043, -7.716], [4.346, 4.315, -7.743], [4.362, 8.697, -7.773], [6.537, 13.075, -6.152], [6.537, 4.358, -6.152], [6.537, 8.716, -6.152], [2.179, 0.0, -6.152], [2.179, 4.358, -6.152], [2.179, 8.716, -6.152], [6.537, 10.896, -4.608], [6.537, 2.179, -4.608], [6.537, 6.537, -4.608], [2.179, 10.896, -4.608], [2.179, 2.179, -4.608], [2.179, 6.537, -4.608], [0.0, 10.896, -3.064], [8.716, 2.179, -3.064], [8.716, 6.537, -3.064], [4.358, 10.896, -3.064], [4.358, 2.179, -3.064], [4.358, 6.537, -3.064], [0.0, 0.0, -1.532], [8.716, 4.358, -1.532], [8.716, 8.716, -1.532], [4.358, 0.0, -1.532], [4.358, 4.358, -1.532], [4.358, 8.716, -1.532], [6.537, 13.075, 0.0], [6.537, 4.358, 0.0], [6.537, 8.716, 0.0], [2.179, 0.0, 0.0], [2.179, 4.358, 0.0], [2.179, 8.716, 0.0], [6.537, 10.896, 1.544], [6.537, 2.179, 1.544], [6.537, 6.537, 1.544], [2.179, 10.896, 1.544], [2.179, 2.179, 1.544], [2.179, 6.537, 1.544], [0.0, 10.896, 3.088], [8.716, 2.179, 3.088], [8.716, 6.537, 3.088], [4.358, 10.896, 3.088], [4.358, 2.179, 3.088], [4.358, 6.537, 3.088], [0.0, 0.0, 4.62], [8.716, 4.358, 4.62], [8.716, 8.716, 4.62], [4.358, 0.0, 4.62], [4.358, 4.358, 4.62], [4.358, 8.716, 4.62], [6.537, 13.075, 6.152], [6.537, 4.358, 6.152], [6.537, 8.716, 6.152], [2.179, 0.0, 6.152], [2.179, 4.358, 6.152], [2.179, 8.716, 6.152], [6.627, 10.898, 7.676], [6.591, 2.184, 7.734], [6.532, 6.534, 7.67], [2.18, 10.903, 7.661], [2.23, 2.185, 7.777], [2.047, 6.53, 7.694], [4.296, 6.567, 9.085], [4.403, 10.904, 9.098], [0.067, 10.866, 9.275], [8.61, 6.529, 9.332], [8.746, 2.154, 9.367], [4.463, 2.262, 9.366], [4.272, 8.722, 10.566], [4.604, 12.998, 10.688], [0.296, 13.003, 10.877], [-0.089, 8.721, 10.886], [4.34, 4.59, 10.81], [8.558, 4.35, 10.916], [6.278, 8.922, 12.196], [2.202, 8.616, 12.212], [2.105, 4.494, 12.323], [6.776, 12.533, 12.385], [2.587, 13.086, 12.347], [6.373, 4.504, 12.577], [2.865, 10.652, 13.821], [2.895, 2.359, 13.795], [6.98, 1.432, 14.056], [2.605, 6.577, 14.063], [5.392, 7.314, 14.232], [0.496, 12.472, 14.292], [5.232, 9.818, 14.62], [5.237, 3.084, 14.601], [0.518, 4.414, 14.789], [6.864, 5.468, 15.123], [0.546, 1.838, 15.053], [6.777, 12.26, 15.184], [0.862, 10.222, 15.24], [4.294, 5.177, 15.576], [4.393, 11.828, 15.741], [1.161, 7.82, 15.708], [7.297, 9.695, 15.772], [7.295, 3.082, 15.912], [2.61, 0.604, 15.955], [4.656, 8.901, 16.691], [4.61, 2.423, 16.756], [2.002, 4.84, 16.763], [7.789, 7.04, 16.6], [7.872, 0.554, 16.79], [2.022, 11.326, 16.874], [5.287, 6.613, 17.386], [5.218, 0.157, 17.58], [2.217, 2.461, 17.557], [2.345, 8.906, 17.543], [8.129, 4.593, 17.6], [8.11, 11.102, 17.606], [3.976, 4.388, 18.136], [4.064, 10.868, 18.108], [6.791, 8.773, 18.052], [1.045, 6.629, 18.088], [6.775, 2.274, 18.163], [1.088, 0.06, 18.166], [6.271, 11.483, 19.043], [6.239, 4.922, 19.006], [3.336, 0.578, 19.021], [0.413, 9.308, 18.979], [3.386, 7.055, 18.886], [0.375, 2.802, 19.038], [8.751, 11.81, 19.943], [8.754, 5.294, 19.917], [5.842, 0.878, 19.946], [2.942, 9.606, 19.902], [5.846, 7.412, 19.841], [2.918, 3.088, 19.91], [5.331, 9.871, 20.488], [5.322, 3.324, 20.494], [2.427, 12.05, 20.522], [8.211, 7.723, 20.464], [2.423, 5.527, 20.444], [8.222, 1.171, 20.509], [6.76, 12.075, 21.535], [6.759, 5.537, 21.493], [3.842, 1.185, 21.51], [0.954, 9.9, 21.502], [3.874, 7.698, 21.443], [0.95, 3.372, 21.517], [7.259, 9.532, 21.845], [7.255, 2.985, 21.858], [4.349, 11.687, 21.869], [1.446, 7.346, 21.8], [4.343, 5.146, 21.81], [1.43, 0.804, 21.87], [8.697, 11.703, 23.101], [8.703, 5.161, 23.07], [5.769, 0.79, 23.111], [2.912, 9.513, 23.06], [5.817, 7.354, 23.018], [2.895, 2.992, 23.079], [8.191, 1.187, 23.436], [8.227, 7.727, 23.393], [5.316, 3.35, 23.396], [2.405, 12.082, 23.451], [5.338, 9.899, 23.398], [2.403, 5.544, 23.365], [6.756, 12.068, 24.466], [6.782, 5.534, 24.414], [3.825, 1.19, 24.441], [0.965, 9.888, 24.394], [3.904, 7.694, 24.367], [0.964, 3.346, 24.437], [7.317, 9.627, 25.019], [7.298, 3.103, 25.013], [4.388, 11.796, 25.07], [1.516, 7.445, 24.932], [4.397, 5.258, 24.935], [1.454, 0.89, 25.057], [7.608, 0.612, 25.921], [7.731, 7.128, 25.912], [4.825, 2.742, 25.928], [1.895, 11.441, 25.978], [4.807, 9.265, 25.927], [1.879, 4.957, 25.886]]}}, {"contact_face": "(010)", "contact_strains_percent": [6.0, -6.6], "area_angstrom2": 76.0, "formula": "Al20Ga16Mo16Pt42Sb33Si48", "electron_barrier_eV": 0.35, "hole_barrier_eV": 0.5, "interface_energy_J_per_m2": 0.55, "rough_electron_barriers_at_the_semiconductors_upper_and_lower_faces_from_the_field_in_its_middle_eV": [0.24, 0.45], "k_mesh": [4, 2, 1], "largest_force_eV_per_angstrom": 0.108, "relaxation_settled": true, "thickest_mixed_layer_angstrom": 1.4, "contact_atoms": 106, "contact_atoms_over_3.6_angstrom_from_the_semiconductors": 75, "structure_from_the_learned_potential": {"lattice_angstrom": [[4.358, 4.358, 0.0], [-8.716, 8.716, 0.0], [0.95, -3.337, 46.404]], "species": ["Pt", "Pt", "Pt", "Pt", "Si", "Si", "Si", "Si", "Si", "Si", "Si", "Si", "Pt", "Pt", "Pt", "Pt", "Pt", "Pt", "Pt", "Pt", "Al", "Al", "Al", "Sb", "Pt", "Al", "Sb", "Sb", "Sb", "Sb", "Ga", "Ga", "Ga", "Ga", "Sb", "Sb", "Sb", "Sb", "Al", "Al", "Al", "Al", "Sb", "Sb", "Sb", "Sb", "Ga", "Ga", "Ga", "Ga", "Sb", "Sb", "Sb", "Sb", "Al", "Al", "Al", "Al", "Sb", "Sb", "Sb", "Sb", "Ga", "Ga", "Ga", "Ga", "Sb", "Sb", "Sb", "Sb", "Al", "Al", "Al", "Al", "Sb", "Sb", "Sb", "Sb", "Ga", "Ga", "Ga", "Ga", "Sb", "Sb", "Sb", "Sb", "Pt", "Al", "Al", "Al", "Al", "Pt", "Pt", "Pt", "Pt", "Pt", "Pt", "Pt", "Pt", "Si", "Si", "Si", "Si", "Si", "Si", "Si", "Si", "Pt", "Pt", "Pt", "Pt", "Mo", "Mo", "Mo", "Mo", "Si", "Si", "Si", "Si", "Si", "Si", "Si", "Si", "Mo", "Mo", "Mo", "Mo", "Pt", "Pt", "Pt", "Pt", "Si", "Si", "Si", "Si", "Si", "Si", "Si", "Si", "Pt", "Pt", "Pt", "Pt", "Pt", "Pt", "Pt", "Pt", "Si", "Si", "Si", "Si", "Si", "Si", "Si", "Si", "Pt", "Pt", "Pt", "Pt", "Mo", "Mo", "Mo", "Mo", "Si", "Si", "Si", "Si", "Si", "Si", "Si", "Si", "Mo", "Mo", "Mo", "Mo"], "cartesian_positions_angstrom": [[-3.653, 7.834, -15.293], [-1.405, 1.264, -15.27], [-0.209, 6.69, -15.173], [-6.654, 8.853, -15.142], [-2.244, 5.447, -14.508], [1.028, 4.318, -14.479], [-4.332, 12.01, -14.479], [-5.479, 6.508, -14.41], [-1.188, 3.16, -13.845], [-3.235, 9.63, -13.795], [-0.068, 8.553, -13.605], [-6.515, 10.73, -13.593], [-1.98, 7.224, -12.929], [0.36, 0.628, -12.801], [1.629, 5.968, -12.788], [-4.928, 8.179, -12.696], [0.47, 3.425, -12.253], [-4.487, 10.928, -12.25], [-2.461, 4.367, -12.187], [-1.594, 9.98, -12.121], [-0.519, 5.791, -11.547], [2.765, 4.196, -11.456], [-6.912, 8.04, -11.19], [-3.194, 8.105, -10.65], [-6.661, 10.558, -10.652], [-2.326, 2.563, -10.485], [-4.023, 5.393, -10.223], [-4.441, 11.071, -9.302], [-0.021, 2.131, -9.19], [-0.133, 6.427, -8.993], [0.002, 8.715, -7.709], [-4.294, 8.804, -7.858], [-0.032, 0.034, -7.611], [0.012, 4.244, -7.615], [-2.179, 8.716, -6.152], [-6.537, 8.716, -6.152], [2.179, 4.358, -6.152], [-2.179, 4.358, -6.152], [-2.179, 6.537, -4.608], [-2.179, 10.896, -4.608], [2.179, 2.179, -4.608], [2.179, 6.537, -4.608], [0.0, 6.537, -3.064], [-4.358, 6.537, -3.064], [-4.358, 10.896, -3.064], [0.0, 2.179, -3.064], [0.0, 8.716, -1.532], [-4.358, 8.716, -1.532], [0.0, 0.0, -1.532], [0.0, 4.358, -1.532], [-2.179, 8.716, 0.0], [-6.537, 8.716, 0.0], [2.179, 4.358, 0.0], [-2.179, 4.358, 0.0], [-2.179, 6.537, 1.544], [-2.179, 10.896, 1.544], [2.179, 2.179, 1.544], [2.179, 6.537, 1.544], [0.0, 6.537, 3.088], [-4.358, 6.537, 3.088], [-4.358, 10.896, 3.088], [0.0, 2.179, 3.088], [0.0, 8.716, 4.62], [-4.358, 8.716, 4.62], [0.0, 0.0, 4.62], [0.0, 4.358, 4.62], [-2.179, 8.716, 6.152], [-6.537, 8.716, 6.152], [2.179, 4.358, 6.152], [-2.179, 4.358, 6.152], [-2.138, 6.537, 7.654], [-2.231, 10.906, 7.678], [2.2, 2.178, 7.723], [2.175, 6.528, 7.675], [-4.349, 6.534, 9.135], [0.007, 6.475, 9.238], [-0.024, 2.083, 9.24], [-4.339, 10.948, 9.343], [-4.333, 4.367, 10.641], [-4.304, 8.667, 10.689], [-0.064, 4.25, 10.728], [4.249, 4.399, 11.013], [-2.208, 4.386, 12.305], [1.961, 4.296, 12.472], [-1.788, 8.79, 12.614], [-6.847, 9.619, 12.857], [-4.429, 8.724, 13.056], [1.558, 6.568, 13.863], [-5.434, 6.744, 13.916], [-2.056, 6.434, 14.097], [-4.395, 12.776, 14.615], [2.206, 2.782, 14.891], [-1.093, 3.934, 15.025], [-3.327, 10.336, 15.022], [-4.231, 4.825, 15.04], [-6.474, 8.516, 15.405], [-3.654, 7.566, 15.625], [-0.172, 6.501, 15.609], [2.823, 5.603, 15.793], [0.365, 2.541, 16.426], [-1.801, 8.973, 16.434], [-5.146, 10.203, 16.502], [-2.832, 3.563, 16.574], [-2.883, 11.344, 17.209], [2.529, 3.761, 17.264], [-3.957, 5.882, 17.278], [-0.697, 4.811, 17.279], [0.233, 0.62, 17.974], [-1.959, 7.139, 17.984], [-5.413, 8.331, 18.015], [1.149, 6.12, 18.119], [-1.488, 9.897, 18.89], [-2.543, 4.451, 18.956], [-4.733, 11.013, 18.896], [0.699, 3.354, 18.924], [-0.186, 7.597, 19.478], [-1.25, 2.009, 19.332], [-3.463, 8.555, 19.271], [-6.711, 9.781, 19.458], [-4.012, 5.879, 20.499], [-0.708, 4.806, 20.521], [-2.895, 11.351, 20.47], [2.546, 3.698, 20.509], [-5.263, 8.259, 20.937], [-2.04, 7.181, 20.961], [0.164, 0.636, 20.967], [1.278, 6.084, 20.981], [-1.517, 9.932, 21.885], [-2.591, 4.471, 21.898], [-4.748, 10.999, 21.884], [0.692, 3.381, 21.91], [-0.169, 7.536, 22.581], [-1.235, 2.087, 22.6], [-3.432, 8.633, 22.584], [-6.687, 9.72, 22.582], [-5.522, 7.392, 23.392], [-2.26, 6.303, 23.399], [-4.426, 12.831, 23.403], [1.021, 5.217, 23.41], [-4.199, 4.91, 24.277], [-0.918, 3.82, 24.288], [-3.105, 10.364, 24.288], [2.357, 2.724, 24.292], [-3.651, 7.636, 24.898], [-0.385, 6.547, 24.9], [-6.905, 8.724, 24.9], [2.899, 5.447, 24.911], [-1.714, 9.024, 25.778], [-2.799, 3.576, 25.779], [-4.97, 10.115, 25.801], [0.473, 2.484, 25.79], [-3.977, 5.897, 26.593], [-0.703, 4.815, 26.599], [-2.874, 11.359, 26.606], [2.564, 3.719, 26.617], [-2.059, 7.198, 27.29], [1.224, 6.102, 27.283], [-5.293, 8.279, 27.302], [0.141, 0.648, 27.295], [-1.472, 9.89, 28.22], [-2.546, 4.446, 28.214], [-4.706, 10.979, 28.243], [0.694, 3.355, 28.231], [-0.174, 7.529, 28.662], [-1.291, 2.069, 28.684], [-3.45, 8.618, 28.71], [-6.696, 9.699, 28.675], [-3.986, 5.988, 29.705], [-0.74, 4.737, 29.882], [-2.864, 11.25, 29.897], [2.534, 3.751, 29.76], [-5.286, 8.271, 30.303], [-1.986, 7.188, 30.238], [0.162, 0.653, 30.222], [1.211, 6.09, 30.267]]}, "structure_relaxed_in_r2scan": {"lattice_angstrom": [[4.358, 4.358, 0.0], [-8.716, 8.716, 0.0], [0.952, -3.332, 46.361]], "species": ["Pt", "Pt", "Pt", "Pt", "Si", "Si", "Si", "Si", "Si", "Si", "Si", "Si", "Pt", "Pt", "Pt", "Pt", "Pt", "Pt", "Pt", "Pt", "Al", "Al", "Al", "Sb", "Pt", "Al", "Sb", "Sb", "Sb", "Sb", "Ga", "Ga", "Ga", "Ga", "Sb", "Sb", "Sb", "Sb", "Al", "Al", "Al", "Al", "Sb", "Sb", "Sb", "Sb", "Ga", "Ga", "Ga", "Ga", "Sb", "Sb", "Sb", "Sb", "Al", "Al", "Al", "Al", "Sb", "Sb", "Sb", "Sb", "Ga", "Ga", "Ga", "Ga", "Sb", "Sb", "Sb", "Sb", "Al", "Al", "Al", "Al", "Sb", "Sb", "Sb", "Sb", "Ga", "Ga", "Ga", "Ga", "Sb", "Sb", "Sb", "Sb", "Pt", "Al", "Al", "Al", "Al", "Pt", "Pt", "Pt", "Pt", "Pt", "Pt", "Pt", "Pt", "Si", "Si", "Si", "Si", "Si", "Si", "Si", "Si", "Pt", "Pt", "Pt", "Pt", "Mo", "Mo", "Mo", "Mo", "Si", "Si", "Si", "Si", "Si", "Si", "Si", "Si", "Mo", "Mo", "Mo", "Mo", "Pt", "Pt", "Pt", "Pt", "Si", "Si", "Si", "Si", "Si", "Si", "Si", "Si", "Pt", "Pt", "Pt", "Pt", "Pt", "Pt", "Pt", "Pt", "Si", "Si", "Si", "Si", "Si", "Si", "Si", "Si", "Pt", "Pt", "Pt", "Pt", "Mo", "Mo", "Mo", "Mo", "Si", "Si", "Si", "Si", "Si", "Si", "Si", "Si", "Mo", "Mo", "Mo", "Mo"], "cartesian_positions_angstrom": [[-3.566, 7.79, -15.245], [-1.362, 1.224, -15.204], [-0.278, 6.711, -15.146], [-6.737, 8.879, -15.122], [-2.261, 5.434, -14.444], [1.033, 4.327, -14.457], [-4.355, 12.003, -14.418], [-5.487, 6.542, -14.399], [-1.193, 3.129, -13.797], [-3.239, 9.626, -13.762], [-0.077, 8.549, -13.57], [-6.516, 10.69, -13.518], [-1.989, 7.218, -12.846], [0.336, 0.621, -12.718], [1.613, 5.954, -12.736], [-4.926, 8.19, -12.674], [0.504, 3.415, -12.25], [-4.486, 10.926, -12.184], [-2.468, 4.355, -12.167], [-1.574, 9.979, -12.132], [-0.526, 5.765, -11.51], [2.76, 4.212, -11.362], [-6.875, 8.041, -11.155], [-3.235, 8.031, -10.593], [-6.69, 10.577, -10.599], [-2.339, 2.582, -10.444], [-4.063, 5.392, -10.198], [-4.431, 11.102, -9.304], [-0.056, 2.163, -9.163], [-0.144, 6.44, -8.963], [0.002, 8.744, -7.697], [-4.306, 8.853, -7.864], [-0.023, 0.065, -7.629], [0.007, 4.255, -7.598], [-2.179, 8.716, -6.152], [-6.537, 8.716, -6.152], [2.179, 4.358, -6.152], [-2.179, 4.358, -6.152], [-2.179, 6.537, -4.608], [-2.179, 10.896, -4.608], [2.179, 2.179, -4.608], [2.179, 6.537, -4.608], [0.0, 6.537, -3.064], [-4.358, 6.537, -3.064], [-4.358, 10.896, -3.064], [0.0, 2.179, -3.064], [0.0, 8.716, -1.532], [-4.358, 8.716, -1.532], [0.0, 0.0, -1.532], [0.0, 4.358, -1.532], [-2.179, 8.716, 0.0], [-6.537, 8.716, 0.0], [2.179, 4.358, 0.0], [-2.179, 4.358, 0.0], [-2.179, 6.537, 1.544], [-2.179, 10.896, 1.544], [2.179, 2.179, 1.544], [2.179, 6.537, 1.544], [0.0, 6.537, 3.088], [-4.358, 6.537, 3.088], [-4.358, 10.896, 3.088], [0.0, 2.179, 3.088], [0.0, 8.716, 4.62], [-4.358, 8.716, 4.62], [0.0, 0.0, 4.62], [0.0, 4.358, 4.62], [-2.179, 8.716, 6.152], [-6.537, 8.716, 6.152], [2.179, 4.358, 6.152], [-2.179, 4.358, 6.152], [-2.12, 6.539, 7.665], [-2.218, 10.905, 7.692], [2.177, 2.179, 7.75], [2.174, 6.526, 7.695], [-4.328, 6.547, 9.131], [0.014, 6.492, 9.271], [-0.044, 2.066, 9.275], [-4.34, 10.982, 9.348], [-4.358, 4.4, 10.668], [-4.331, 8.69, 10.671], [-0.048, 4.247, 10.755], [4.188, 4.395, 11.089], [-2.207, 4.414, 12.287], [1.897, 4.35, 12.55], [-1.737, 8.804, 12.688], [-6.772, 9.659, 12.775], [-4.355, 8.693, 13.03], [1.492, 6.622, 13.876], [-5.454, 6.802, 13.982], [-2.098, 6.432, 14.073], [-4.38, 12.728, 14.444], [2.219, 2.78, 14.889], [-1.12, 3.915, 15.018], [-3.334, 10.335, 15.001], [-4.257, 4.804, 15.003], [-6.552, 8.541, 15.448], [-3.666, 7.577, 15.606], [-0.233, 6.494, 15.619], [2.849, 5.554, 15.688], [0.356, 2.512, 16.384], [-1.822, 8.974, 16.424], [-5.15, 10.183, 16.494], [-2.863, 3.548, 16.55], [-2.867, 11.369, 17.208], [2.525, 3.73, 17.222], [-3.965, 5.866, 17.236], [-0.699, 4.823, 17.272], [0.14, 0.651, 17.968], [-2.056, 7.174, 17.984], [-5.3, 8.274, 17.998], [1.226, 6.073, 18.063], [-1.468, 9.905, 18.87], [-2.558, 4.45, 18.924], [-4.735, 11.01, 18.879], [0.706, 3.353, 18.904], [-0.193, 7.529, 19.353], [-1.252, 2.073, 19.384], [-3.439, 8.625, 19.353], [-6.711, 9.708, 19.33], [-4.002, 5.905, 20.481], [-0.719, 4.797, 20.516], [-2.895, 11.343, 20.485], [2.561, 3.718, 20.482], [-5.271, 8.268, 20.936], [-2.012, 7.158, 20.944], [0.188, 0.635, 20.944], [1.268, 6.079, 20.963], [-1.485, 9.909, 21.894], [-2.586, 4.466, 21.91], [-4.746, 11.006, 21.895], [0.714, 3.368, 21.906], [-0.167, 7.543, 22.556], [-1.238, 2.105, 22.563], [-3.429, 8.644, 22.557], [-6.685, 9.73, 22.555], [-5.531, 7.4, 23.371], [-2.264, 6.313, 23.384], [-4.428, 12.846, 23.382], [1.01, 5.224, 23.388], [-4.2, 4.906, 24.296], [-0.918, 3.815, 24.296], [-3.104, 10.357, 24.3], [2.351, 2.726, 24.302], [-3.657, 7.632, 24.861], [-0.383, 6.541, 24.871], [-6.906, 8.719, 24.869], [2.894, 5.447, 24.867], [-1.72, 9.039, 25.784], [-2.804, 3.586, 25.774], [-4.978, 10.126, 25.794], [0.469, 2.499, 25.787], [-3.979, 5.912, 26.608], [-0.703, 4.825, 26.606], [-2.877, 11.371, 26.618], [2.57, 3.735, 26.62], [-2.045, 7.194, 27.254], [1.243, 6.089, 27.249], [-5.28, 8.27, 27.268], [0.158, 0.645, 27.257], [-1.456, 9.884, 28.231], [-2.547, 4.441, 28.206], [-4.715, 10.986, 28.234], [0.718, 3.349, 28.226], [-0.177, 7.526, 28.646], [-1.275, 2.083, 28.667], [-3.45, 8.631, 28.698], [-6.697, 9.694, 28.666], [-3.982, 5.933, 29.79], [-0.721, 4.799, 29.811], [-2.875, 11.305, 29.855], [2.529, 3.714, 29.83], [-5.279, 8.269, 30.302], [-1.997, 7.198, 30.239], [0.15, 0.648, 30.227], [1.23, 6.106, 30.25]]}}], "notes_on_the_results": {"notes": ["in 1 of its 3 cells the two crystals have mixed, so the interface isn't abrupt: the barrier there is that of the mixed layer found, and not of the contact's own crystal and face, and the interface energy includes the heat of that reaction, as far as this thin cell and short search let it go", "the search could add or remove atoms at the chemical potentials given, as if from a reservoir, and the interface energy includes what that gained; had the two crystals been their only source, with pure elements left over or the alloy's proportions shifted, the same cells would give 2.16 J/m², or less if those elements reacted in turn", "along (001) this ordered alloy is a stack of pure planes, and the search tried only three of each face's four endings, so which parent compound's layer meets the contact, and a surplus of up to a plane, may come from that limit or from only a slight preference"]}, "run_times": ["structure search with the learned potential PET-MAD, 5 runs (162 to 227 atoms): 897 to 1,503 s each on 16 vCPUs (AMD EPYC, Intel Xeon).", "r²SCAN relaxation in our DFT code, 2 runs (175 to 187 atoms): 515 to 574 s each on 16 vCPUs (AMD EPYC, Intel Xeon).", "r²SCAN single point in our DFT code (187 atoms): 185 s on 60 vCPUs (AMD EPYC).", "r²SCAN relaxation in our DFT code (227 atoms): 239 s on 60 vCPUs (AMD EPYC).", "r²SCAN single point in our DFT code (227 atoms): 190 s on 60 vCPUs (AMD EPYC).", "r²SCAN single point in our DFT code (175 atoms): 415 s on 16 vCPUs (Intel Xeon)."]}